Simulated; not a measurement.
{"formula": "NaEuGdH6", "space_group": "P3", "property": "Bader charges", "method": {"name": "r²SCAN, with Bader's analysis of the density", "program": "our DFT code", "known_error": "In our tests on over 100 crystals, our DFT code's and VASP's mean charges of an element differed by 0.01 e in the median, and by about 0.3 e at most, in perchlorates, where our DFT code's match a calculation with all the electrons."}, "notes": ["A Bader charge is not an oxidation state: in a salt it's usually smaller, and in an alloy it also counts how the atoms share the space.", "Our own script averages the atoms' charges, and gives any maximum of the density on a bond between two like atoms of a non-metal or metalloid to those atoms.", "The remaining notes are on the crystal's structure and ground state.", "r²SCAN can make the volume of a compound of divalent Eu 5% too small.", "r²SCAN puts europium's filled 4f states too high, so the real gap may be much wider than r²SCAN's.", "r²SCAN can choose the wrong magnetic order, or give one to a crystal that really has none."], "caution": "Some of these results are doubtful; see the notes after them.", "values": {"mean_charges_e": null}, "structure": {"cell": {"a": 5.945, "c": 3.599}, "sites": [["Na", "1a", 0, 0, 0], ["Eu", "1b", "1/3", "2/3", 0.167], ["Gd", "1c", "2/3", "1/3", 0.6551], ["H", "3d", 0.0663, 0.687, 0.6645], ["H", "3d", 0.4183, 0.1042, 0.1548]], "relaxed_in": "r²SCAN", "starting_structure": "a calculated one, made by putting other elements into a structure from the Materials Project or the Crystallography Open Database and relaxing it with the learned potential PET-OMat"}, "ground_state": {"method": "r²SCAN", "program": "our DFT code", "energy_above_hull_meV_per_atom": 0, "magnetic_order": "ferromagnetic", "kind_of_order_is_decided_in_this_method": false}, "notes_on_the_results": {"notes": ["A run for this analysis departs from the ground state's: a moment differs by 13.74 μB. So one of the two isn't converged, or they are in different states. For that reason its figures, which follow, don't count as the crystal's values.", "Bader charges, in e, as each element's mean: Na +0.84, Eu +1.44, Gd +1.84 and H −0.69.", "The atoms' regions have mean volumes, in Å³, of: Na 9.8, Eu 19.3, Gd 16.8 and H 10.7.", "The remaining notes are on the crystal's structure and ground state.", "The magnetic order is undecided, since the lowest states are too close to rank with confidence.", "The gap depends on the order: in r²SCAN and on the same k-points, another state, with a net moment of 7.0 μB per formula unit, has a gap that is 0.06 eV wider."]}, "run_times": {"this_property": ["Our DFT code, r²SCAN single point with Bader charges (9 atoms, 384 k-points, spin-polarised): 12 min on 4 vCPUs (Intel Xeon)."]}}